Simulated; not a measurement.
{"material": "amorphous B₀.₈Ca₀.₂O₁.₄ on 4H-SiC", "family": "amorphous insulators on GaN and silicon carbide", "design": {"channel": "4H-SiC", "host": "B", "guest": "Ca", "share": 0.2, "nitrogen": 0}, "what": "band alignment of amorphous B₀.₈Ca₀.₂O₁.₄ on 4H-SiC(0001)", "method": "The line-up is the mean of 10 stacks in r²SCAN, and the insulator's edges are the median of 6 vibrating cells in dielectric-dependent PBE0. All were quenched with the learned potential PET-MAD. The channel's edges are HSE06's, with spin–orbit coupling. The code is our DFT code, but for the channel's lattice and spin–orbit shift and the permittivity, which are VASP's. The interfaces are abrupt, with no interlayer. A stack has a gap if r²SCAN gives it over 0.3 eV at its one k-point. The others are averaged in, and the barriers are unsound if they are the majority. The optical permittivity is from r²SCAN in VASP.", "check_against_measurements": {"summary": "Barriers for holes were compared with 18 photoemission values from three groups, mostly of simple oxides on GaN. A change of insulator within one group's values was 0.63 eV off, against 1.03 eV for predicting no change, but among the metal oxides alone it was hardly better than predicting no change. Barriers for electrons failed the same check (1.6 eV off, no better than no change), and oxynitrides, the interface's own dipole and the other properties are unchecked.", "properties": {"barrier for holes": {"bar": "missed, with an error in a change of 0.63 eV, where 0.5 was allowed and predicting no change gives 1.03", "least_change_taken_as_resolved": "0.65 eV"}}, "failed": {"barrier for electrons": "an error in a change of 1.63 eV, against a bar of 0.50 and 1.60 for predicting no change"}}, "known_limit": "Against 12 measured cases on GaN and SiC, ten of this method's conduction edges were within about 0.8 eV, as often high as low. MgO's was about 3 eV too low, and that of an oxide of Al and Ti 1.5 eV too high. So a change in the barrier for electrons between insulators was no better than predicting none.", "caveats": ["By our own rule, a cell is partly crystallised if its cations' strongest Bragg peak is over half a perfect crystal's. Glassy ones have 0.15 to 0.4 of it, and some lie between.", "The hybrid's gaps of these glasses can miss those of real films by about 2 eV either way. Silica's is 9.9 eV against a measured 8.9 (Afanas'ev and Stesmans, 2000), and MgO's barriers on GaN are 2.3 eV for holes and 0.1 for electrons, against a measured 1.2 and 2.8 (Supardan and colleagues, 2019)."], "percent_of_stacks_with_a_gap": 100.0, "channel_gap_ev": 3.137, "values": {"electron_barrier_ev": 2.828, "hole_barrier_ev": 2.661, "insulator_gap_ev": 8.626, "density_g_cm3": 1.898, "optical_permittivity": 2.154}, "standard_errors_of_sampling": {"electron_barrier_ev": 0.193, "hole_barrier_ev": 0.229, "insulator_gap_ev": 0.173, "density_g_cm3": 0.041, "optical_permittivity": 0.029}, "partly_crystallised_but_counted_with_the_rest": {"stacks": "0 of 10", "cells_of_the_glass": "0 of 6"}, "definitions": "The barrier for holes is the channel's valence edge less the insulator's, and that for electrons is the insulator's conduction edge less the channel's. By our own rule, the glass's valence edge passes over one filled level for every 20 anions, which in oxides usually puts it 0.2 to 0.7 eV under the highest, and with nitrogen can put it further. Its conduction edge passes over up to as many empty levels that are spread over fewer than ten atoms.", "run_times": ["r²SCAN and HSE06 on the channel's crystal in our DFT code (8 atoms): 8 s on 16 vCPUs (Intel Xeon).", "melt, quench and vibrations of the glass with PET-MAD, 6 runs (132 atoms): 2,603 to 2,771 s each on 4 vCPUs (AMD EPYC).", "r²SCAN relaxation of the glass in our DFT code, 6 runs (132 atoms): 469 to 1,040 s each on 16 vCPUs (Intel Xeon).", "levels of the glass in our DFT code, once with HSE06 and twice with dielectric-dependent PBE0, 6 runs (132 atoms): 248 to 482 s each on 16 vCPUs (AMD EPYC, Intel Xeon).", "melt and quench of the insulator on the channel with PET-MAD, 10 runs (300 atoms): 703 to 1,943 s each on 16 vCPUs (AMD EPYC, Intel Xeon).", "r²SCAN relaxation of the stack in our DFT code, 10 runs (396 atoms): 259 to 639 s each on 16 vCPUs (AMD EPYC, Intel Xeon)."]}